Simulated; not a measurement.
{"formula": "Ba7AgGa5Se15", "space_group": "P31c", "property": "spin–orbit splittings at the band edges", "method": {"name": "r²SCAN with spin–orbit coupling", "program": "dft", "known_error": "In our tests on 11 semiconductors with no atom heavier than tellurium, r²SCAN's split-off energies were typically 5% under the measured ones (in Carrier and Wei, arXiv:cond-mat/0403409), while its gaps are usually too narrow, and its spin splittings have had only one test against measurement (Sakano et al., arXiv:1205.3005)."}, "notes": ["The bands, and so the gap, were made self-consistent with spin–orbit coupling, with no atom moved.", "The remaining notes are on the crystal's structure and ground state.", "r²SCAN+rVV10 puts Cu's and Ag's filled d levels too high, so such a compound's gap is typically 0.6 to 1.1 eV too narrow, and can close."], "values": {"r²SCAN_gap_without_the_coupling_eV": 2.6, "r²SCAN_gap_with_the_coupling_eV": 2.48, "valence_top_at": "Γ", "conduction_bottom_at": "Γ", "valence_spin_splitting_meV": 0, "valence_spin_splitting_coefficient_α_eV_Å": "under 0.05", "conduction_spin_splitting_meV": 0, "conduction_spin_splitting_coefficient_α_eV_Å": 0.06}, "structure": {"cell": {"a": 10.023, "c": 18.683}, "sites": [["Ag", "2b", "1/3", "2/3", -0.0012], ["Ba", "2a", 0, 0, 0.0348], ["Ba", "6c", 0.0263, 0.4244, 0.6487], ["Ba", "6c", 0.08, 0.7269, 0.84], ["Ga", "2a", 0, 0, 0.227], ["Ga", "2b", "1/3", "2/3", 0.2785], ["Ga", "6c", 0.1094, 0.4637, 0.4501], ["Se", "2a", 0, 0, 0.3566], ["Se", "2b", "1/3", "2/3", 0.1541], ["Se", "2b", "1/3", "2/3", 0.7491], ["Se", "6c", 0.0159, 0.7875, 0.675], ["Se", "6c", 0.1049, 0.4388, 0.3211], ["Se", "6c", 0.1189, 0.6899, 0.4984], ["Se", "6c", 0.1209, 0.375, 0.9927]], "relaxed_in": "r²SCAN+rVV10", "starting_structure": "a calculated one from the Materials Project"}, "ground_state": {"method": "r²SCAN+rVV10", "program": "dft", "energy_above_hull_meV_per_atom": 0, "magnetic_order": "none"}, "notes_on_the_results": {"notes": ["Without the coupling, neither edge is a threefold level that lies clear of the other bands, so no split-off energy is given.", "Spins at the valence edge: the band's two branches lie within 1 meV of each other. Near Γ they have no splitting that is linear in k, or one with a coefficient under 0.05 eV Å.", "Spins at the conduction edge: the band's two branches lie within 1 meV of each other. Near Γ they part by 2αk, with a linear coefficient α of 0.06 eV Å across [0 0 1] and next to nothing along it. The spins circle round the point at right angles to k, in Rashba's pattern. Their component along any one axis makes up at most 50% of their squared length, with each direction of k weighted by its splitting squared. Rashba's pattern makes up 100% of the spins' squared length, with the same weights."]}, "run_times": {"this_property": ["r²SCAN single point, 2 runs (56 atoms): 22 s (12 k-points) and 39 s (32 k-points) on 16 vCPUs (AMD EPYC).", "r²SCAN single point with band energies, 2 runs (56 atoms, 12 k-points): 28 s (bands at 3 k-points) and 78 s (bands at 18 k-points) on 16 vCPUs (AMD EPYC).", "r²SCAN+SOC single point with band energies (56 atoms, 12 k-points, with a search for the band edges over many further k-points): 23 min on 16 vCPUs (AMD EPYC).", "Together these used 6.8 vCPU-hours."]}}